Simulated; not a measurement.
{"formula": "Bi2Te2O5(TeO3)2", "space_group": "P2_1/c", "property": "Seebeck coefficient against doping and temperature", "of": {"carriers": "electrons"}, "method": {"name": "Boltzmann equation at a constant relaxation time, on HSE06's bands without spin–orbit coupling, as our own script fitted them to its levels and r²SCAN's", "program": "The DFT code and BoltzTraP2 26.3.1", "known_error": "In our only tests with gaps over 1 eV in r²SCAN, on three oxides and TiCoSb, whose gaps reach 2.2 eV, it fell short of all 14 measured coefficients, typically by a third. Those tests were with spin–orbit coupling. Our checks add no k-points between the lines that a note describes, so a value can occasionally be off by several times what they show, above all where many bands cross near an edge, as in a supercell."}, "notes": ["Each mass is that of one parabolic band with as many electrons and the same conductivity or Seebeck coefficient.", "The values without an axis are for grains of all orientations side by side. In so low a symmetry the axes are the conductivity's principal ones, which are found anew at each doping and temperature.", "While one sign of carrier conducts, the coefficient depends on how the relaxation time changes with energy, and not on its length. The second set of values has scattering in proportion to the density of states, which in doped crystals missed measurements by more, nearly always falling short, and sometimes had the wrong sign.", "The highest power factor is sought among the dopings of 10¹⁷ to 10²¹ per cm³ that give the coefficient the carriers' own sign, and leave the Fermi level within 0.5 eV of the gap.", "Doping only moves the Fermi level in the static crystal's bands, which is crude at 10²¹ per cm³. Phonon drag and polarons are left out, and whether the crystal can be so doped or so heated isn't calculated.", "The remaining notes are on the crystal's structure and ground state.", "Without spin–orbit coupling, the gap in r²SCAN of a compound of Pb, Bi or Po can be far wider than the real one, as it is in PbTe and Bi₂Te₃.", "With spin–orbit coupling a gap in r²SCAN is usually too narrow, so it needn't be nearer the real one than the gap without."], "caution": "Some of these results are doubtful; see the notes after them.", "structure": {"cell": {"a": 7.019, "b": 8.015, "c": 19.64, "beta": 105.76}, "sites": [["Bi", "4e", 0.143, 0.1183, 0.0778], ["Bi", "4e", 0.347, 0.6106, 0.915], ["Te", "4e", 0.0351, 0.1643, 0.2542], ["Te", "4e", 0.1827, 0.6431, 0.0722], ["Te", "4e", 0.3395, 0.1197, 0.926], ["Te", "4e", 0.4874, 0.0846, 0.7424], ["O", "4e", 0.0571, 0.6762, 0.9702], ["O", "4e", 0.0637, 0.6466, 0.3444], ["O", "4e", 0.0991, 0.0717, 0.958], ["O", "4e", 0.2062, 0.5226, 0.7666], ["O", "4e", 0.2077, 0.154, 0.7493], ["O", "4e", 0.2439, 0.169, 0.3925], ["O", "4e", 0.321, 0.6544, 0.5836], ["O", "4e", 0.3673, 0.519, 0.0373], ["O", "4e", 0.3856, 0.6033, 0.1885], ["O", "4e", 0.4616, 0.1724, 0.0218], ["O", "4e", 0.4765, 0.224, 0.6649]], "relaxed_in": "r²SCAN", "starting_structure": "a measured one from the Crystallography Open Database"}, "values": {"net_doping_per_cm3": [1e+18, 1e+19, 1e+20, 1e+21], "seebeck_coefficient_microvolt_per_K": {"300 K": [-592, -394, -204, -51], "600 K": [-672, -474, -278, -97], "900 K": [-717, -519, -322, -134]}, "seebeck_coefficient_with_scattering_by_density_of_states_microvolt_per_K": {"300 K": [-540, -343, -156, -31], "600 K": [-628, -430, -235, -62], "900 K": [-675, -477, -280, -94]}, "seebeck_coefficient_by_axis_microvolt_per_K": {"best conducting": {"300 K": [-600, -403, -211, -46], "600 K": [-672, -474, -277, -89], "900 K": [-710, -512, -314, -121]}, "second": {"300 K": [-572, -374, -180, null], "600 K": [-656, -458, -262, null], "900 K": [-725, -527, -332, null]}, "third": {"300 K": [-580, -384, -207, -41], "600 K": [null, null, null, -108], "900 K": [null, null, null, null]}}, "conductivity_over_relaxation_time_1e18_per_ohm_m_s": {"300 K": [0.018, 0.17, 1.6, 11], "600 K": [0.013, 0.13, 1.2, 9.4], "900 K": [0.01, 0.1, 0.99, 8.0]}, "conductivity_over_relaxation_time_by_axis_1e18_per_ohm_m_s": {"best conducting": {"300 K": [0.035, 0.35, 3.4, 24], "600 K": [0.027, 0.27, 2.6, 19], "900 K": [0.021, 0.21, 2.0, 16]}, "second": {"300 K": [0.011, 0.11, 1.0, null], "600 K": [0.0069, 0.069, 0.65, null], "900 K": [0.0053, 0.053, 0.51, null]}, "third": {"300 K": [0.0063, 0.062, 0.55, 4.4], "600 K": [null, null, null, 4.3], "900 K": [null, null, null, 4.0]}}, "fermi_level_above_the_conduction_band_bottom_eV": {"300 K": [-0.12, -0.06, 0.01, 0.13], "600 K": [-0.3, -0.18, -0.05, 0.11], "900 K": [-0.49, -0.31, -0.13, 0.08]}, "conductivity_mass_in_electron_masses": {"300 K": [1.6, 1.6, 1.7, 2.6], "600 K": [2.2, 2.2, 2.3, 3.0], "900 K": [2.8, 2.8, 2.9, 3.5]}, "seebeck_mass_in_electron_masses": {"300 K": [2.1, 2.1, 2.1, 1.7], "600 K": [2.0, 2.0, 2.0, 1.7], "900 K": [1.9, 1.9, 1.9, 1.7]}, "highest_power_factor_over_relaxation_time_1e10_W_per_m_K2_s": {"300 K": 7.2, "600 K": 12, "900 K": 16}, "doping_at_that_power_factor_per_cm3": {"300 K": 2e+20, "600 K": 3e+20, "900 K": 5e+20}, "seebeck_coefficient_at_that_power_factor_microvolt_per_K": {"300 K": -161, "600 K": -178, "900 K": -181}, "gap_of_these_bands_eV": 4.07}, "ground_state": {"method": "r²SCAN", "program": "dft", "energy_above_hull_meV_per_atom": 0, "magnetic_order": "none"}, "notes_on_the_results": {"notes": ["The bands are r²SCAN's, corrected by a fit to HSE06's own levels at 33 k-points. Near the edges the fit misses a point that is left out of it by about 4 meV, on average.", "The bands have a gap of 4.07 eV, against a gap of 3.32 eV in r²SCAN.", "These bands leave out spin–orbit coupling, which in so large a cell could need more than the 108 GiB of memory that we gave a run. It would change the coefficient wherever it splits or moves a band's edge. In the DFT code's r²SCAN, the bands have a gap of 3.04 eV with it, and a gap of 3.32 eV without.", "The sums count the calculated bands' states within 1.2 eV of the band edges, with BoltzTraP2's limit on the Fermi function's argument (fd._FD_XMAX) set to 60. For the second set, our script finds the mean squared velocity at each energy in bins of 0.005 meV, on up to eight randomly shifted k-meshes.", "BoltzTraP2 interpolated the bands from 588 k-points that symmetry leaves distinct, and misses further points near the edges by about 2 meV. The crystal's lattice planes lie up to 18.9 Å apart, so each k-point near a band edge was put on a line of 16 across the zone, at right angles to those planes. As a check, the sums were repeated with lines of half as many, and with a Fourier series that is smoother from one line to the next, each time with other random shifts. That changes the given tables of Seebeck coefficients and conductivities by 5% or less, with a coefficient's size taken as at least 86 μV/K and at most 500. Any that it changes by over 5%, or doesn't give, is null, as is an axis's coefficient wherever its conductivity is. So is any mass or power factor that rests on one, or itself changes by over 10%, or whose best doping isn't settled.", "The remaining notes are on the crystal's structure and ground state.", "The ground state's band edges weren't searched for again with spin–orbit coupling, so its gap with that may be too wide."]}, "run_times": {"this_property": ["r²SCAN single point with band energies, 7 runs (68 atoms, 12 k-points): from 17 s (bands at 4 k-points) to 69 s (bands at 28 k-points) on 16 vCPUs, summing to 4.8 min.", "Gaussian-process model of a hybrid's correction to the bands, 3 runs: 1 s each on 4 vCPUs (AMD EPYC), summing to 3 s.", "HSE06 single point with band energies, 5 runs (68 atoms, 4 k-points, bands at 6 k-points, light settings): 37 to 83 s each on 32 vCPUs, summing to 4.7 min.", "r²SCAN single point with band energies, 11 runs (68 atoms, 12 k-points): from 76 s to 4.9 min (both of those: bands at 47 k-points) on 16 vCPUs (Intel Xeon), summing to 24 min.", "BoltzTraP2, band interpolation and Boltzmann transport, 3 runs (68 atoms, 39 bands): from 21 s (300 irreducible k-points) to 71 s (588 irreducible k-points) on 4 vCPUs (AMD EPYC), summing to 2.3 min.", "Together these used 10 vCPU-hours."]}}